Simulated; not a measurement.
{"formula": "Na2PtC2", "space_group": "P-3m1", "property": "electronic permittivity and Born charges", "method": {"name": "HSE06 perturbation theory, with the ions held, on the structure from r²SCAN", "program": "dft", "known_error": "In our tests of HSE06 on 19 crystals without moments, the electronic permittivity was typically 2% from the measured one, and at worst 35% too low."}, "notes": ["The indices and the reflectance, at normal incidence, hold well below the gap and above the vibrations, and the polarisability is by Clausius and Mossotti's relation. A single permittivity is a mean over directions, and the single index and the reflectance follow from the mean electronic permittivity. The principal indices are listed lowest first, and the birefringence is their spread.", "Tensors have x along a and y in the plane of a and b, and a Born tensor is that of the atom at its site's listed position, with a row for each direction of the field.", "The structure's stability wasn't tested in HSE06.", "The remaining notes are on the crystal's structure and ground state.", "The ground state's two gaps alone don't show whether spin–orbit coupling has inverted the bands.", "In an intermetallic compound, boride, carbide or silicide of a transition metal, the gap in r²SCAN can be too wide as well as too narrow.", "With spin–orbit coupling a gap in r²SCAN is usually too narrow, unless the bands are inverted, so it needn't be nearer the real one than the gap without."], "caution": "Some of these results are doubtful; see the notes after them.", "structure": {"cell": {"a": 4.484, "c": 5.189}, "sites": [["Na", "2d", "1/3", "2/3", 0.272], ["Pt", "1a", 0, 0, 0], ["C", "2c", 0, 0, 0.3781]], "relaxed_in": "r²SCAN", "starting_structure": "a calculated one from the Materials Project"}, "values": {"electronic_permittivity": 7.16, "refractive_index": 2.68, "principal_refractive_indices": [2.009, 2.009, 3.664], "birefringence": 1.655, "reflectance_below_the_gap": 0.208, "electronic_polarisability_Å3_per_formula_unit": 14.5, "electronic_permittivity_tensor": [[4.03, 0, 0], [0, 4.03, 0], [0, 0, 13.4]], "born_charges_e": [{"site": "Na", "mean": 1.11, "tensor": [[1.17, 0, 0], [0, 1.17, 0], [0, 0, 1.0]]}, {"site": "Pt", "mean": -1.99, "tensor": [[-1.11, 0, 0], [0, -1.11, 0], [0, 0, -3.75]]}, {"site": "C", "mean": -0.12, "tensor": [[-0.61, 0, 0], [0, -0.61, 0], [0, 0, 0.87]]}]}, "ground_state": {"method": "r²SCAN", "program": "dft", "energy_above_hull_meV_per_atom": 0, "magnetic_order": "none"}, "notes_on_the_results": {"notes": ["The DFT code puts the error of ε∞ from its k-points at 0.22, or 3.1% of its mean, which is within the 5% that we allow.", "Where the gap without exact exchange is narrow or closed, as it is here, HSE06's electronic permittivity can be far off.", "Spin–orbit coupling more than halves the gap in r²SCAN, so these values, which leave it out, may be far off."]}, "run_times": {"this_property": ["HSE06 single point (5 atoms, 5×5×5 k-mesh): 8 s on 16 vCPUs (AMD EPYC).", "HSE06 DFPT permittivity and Born charges with their ground state (5 atoms, 5×5×5 k-mesh, 1,440-point non-uniform k-mesh for the field's response in a reduced basis, 3×3×3 k-mesh for the exact exchange in that response): 5.9 min on 16 vCPUs (AMD EPYC).", "Together these used 97 vCPU-minutes."]}}